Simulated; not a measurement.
{"formula": "Mn2Pd3Au2", "space_group": "C2/m", "property": "relaxed structure and formation energy", "method": {"name": "r²SCAN", "program": "dft", "known_error": "On magnetic metals in our tests, it missed measured formation enthalpies by 0.08 eV per atom and volumes by 2% on average. Its competing phases and elements may have used any of our builds. Put on one zero, their energies agreed within 0.13 meV per atom in nine of ten, but about one magnetic run in fifty ended in another state."}, "notes": ["A learned potential took the relaxation's first steps, and DFT finished it. No distortion of lower symmetry was looked for, except any that an order of spins or orbitals brings, so the crystal may be unstable against one.", "The values with spin–orbit coupling rest on a further run, with no atom moved and the spins started along c. All the others leave it out.", "The hull is built from a list of measured and predicted phases of these elements, in the same method. Most of those were relaxed by a learned potential and then loosely by DFT, which in a few left the potential's cell as it was.", "In our tests the cohesive energies of 22 transition metals missed by 0.4 eV per atom on average, and a compound carries its elements' errors in proportion.", "The states at the Fermi level are averaged over about 0.1 eV.", "A label such as Pd1 counts that element's sites, in the structure's order.", "The formation energy is relative to antiferromagnetic δ-Mn (lower in r²SCAN than its usual form), fcc Pd (ferromagnetic in r²SCAN, unlike the real metal; the moments lower that metal by about 10 meV per Pd atom) and fcc Au.", "Our list of phases has no other structure of this formula, so none was compared.", "r²SCAN can give a metal moments that are too large, or that the real one lacks, and can choose the wrong order."], "structure": {"cell": {"a": 8.955, "b": 3.894, "c": 6.354, "beta": 98.26}, "sites": [["Mn", "4i", 0.4244, 0, 0.2649], ["Pd", "2a", 0, 0, 0], ["Pd", "4i", 0.2817, 0, 0.8558], ["Au", "4i", 0.1378, 0, 0.4245]], "relaxed_in": "r²SCAN", "before_relaxation": {"source": "a calculated one from the Alexandria database", "space_group": "C2/m", "cell": {"a": 9.004, "b": 3.92, "c": 6.376, "beta": 97.9}, "sites": [["Mn", "4i", 0.424, 0, 0.2662], ["Pd", "2a", 0, 0, 0], ["Pd", "4i", 0.2835, 0, 0.8579], ["Au", "4i", 0.138, 0, 0.4248]]}}, "values": {"formation_energy_eV_per_atom": -0.371, "energy_above_hull_meV_per_atom": 54, "cohesive_energy_eV_per_atom": 4.03, "band_gap_eV": 0.0, "states_at_fermi_level_per_eV_per_atom": 0.38, "unenhanced_sommerfeld_coefficient_mJ_per_K2_per_mol_of_atoms": 0.9, "density_g_per_cm3": 12.47, "volume_Å3_per_atom": 15.66, "magnetic_order": "antiferromagnetic", "kind_of_order_is_decided_in_this_method": true, "net_moment_μB_per_formula_unit": 0.0, "formation_energy_with_spin_orbit_eV_per_atom": -0.378, "band_gap_with_spin_orbit_eV": 0.0, "states_at_fermi_level_with_spin_orbit_per_eV_per_atom": 0.39, "dimensions_of_bonding": 3, "is_polar": false, "nearest_neighbours_Å": {"Mn–Pd": 2.72, "Au–Au": 2.77}, "neighbours": {"Mn": "6 Pd (4 at 2.72, 1 at 2.73 and 1 at 2.85 Å), 5 Au (2 at 2.81, 2 at 2.88 and 1 at 2.89 Å) and 1 Mn at 3.10 Å [cuboctahedron]", "Pd1": "4 Mn at 2.72 Å, 2 Au at 2.80 Å and 6 Pd (2 at 2.80 and 4 at 2.82 Å) [cuboctahedron]", "Pd2": "4 Mn (2 at 2.72, 1 at 2.73 and 1 at 2.85 Å), 5 Pd (2 at 2.79, 1 at 2.80 and 2 at 2.82 Å) and 3 Au (2 at 2.80 and 1 at 2.86 Å) [cuboctahedron]", "Au": "3 Au (1 at 2.77 and 2 at 2.86 Å), 4 Pd (3 at 2.80 and 1 at 2.86 Å) and 5 Mn (2 at 2.81, 2 at 2.88 and 1 at 2.89 Å) [cuboctahedron]"}, "lowest_mixture_of_other_formulas": [{"formula": "Mn2Pd3Au3", "space_group": "Cmmm", "share_of_atoms": 0.571, "formation_energy_eV_per_atom": -0.396, "structure_is_from": "our own calculations"}, {"formula": "Mn3Pd4Au", "space_group": "P4/mmm", "share_of_atoms": 0.286, "formation_energy_eV_per_atom": -0.492, "structure_is_from": "our own calculations"}, {"formula": "MnPd2Au", "space_group": "P4/mmm", "share_of_atoms": 0.143, "formation_energy_eV_per_atom": -0.409, "structure_is_from": "Alexandria"}], "energy_above_that_mixture_meV_per_atom": 54}, "run_times": {"relaxation_and_ground_state": ["The learned potential PET-OMat, first guess at the structure, which DFT may not use (7 atoms): 7 s on 4 vCPUs (AMD EPYC).", "r²SCAN single point, 5 runs (7 atoms, spin-polarised): from 12 s (100 k-points) to 17 s (320 k-points, light settings) on 4 vCPUs (AMD EPYC), summing to 75 s.", "r²SCAN single point, 12 runs (spin-polarised): from 10 s (14 atoms, 160 k-points, light settings) to 22 s (14 atoms, 180 k-points, light settings) on 16 vCPUs, summing to 3.0 min.", "r²SCAN relaxation, 2 runs (spin-polarised, 5 steps): 15 s (7 atoms, 360 k-points) and 18 s (14 atoms, 200 k-points) on 16 vCPUs (AMD EPYC).", "r²SCAN single point with band energies (14 atoms, 432 k-points, bands at 264 k-points, spin-polarised): 55 s on 16 vCPUs (AMD EPYC).", "r²SCAN single point with density of states (14 atoms, 108 k-points, 864-point k-mesh for the density of states, spin-polarised): 29 s on 16 vCPUs (AMD EPYC).", "r²SCAN+SOC single point with density of states (14 atoms, 108 k-points, 864-point k-mesh for the density of states): 2.3 min on 16 vCPUs (Intel Xeon).", "Together these used 2.0 vCPU-hours."]}}